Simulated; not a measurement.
{"material": "amorphous Si₇₄B₂₆ oxide", "family": "silicate glasses and oxynitrides", "design": {"base": "Si", "second": "B", "second_percent": 26, "third": null, "third_percent": 0, "fourth": null, "fourth_percent": 0, "nitrogen": 0}, "nominal_atomic_percent": {"B": 9.06, "O": 65.16, "Si": 25.78}, "method": "One cell of this glass, which learned potentials quenched from the melt and DFT then relaxed. One cell's values scatter about the glass's. Springs kept the hot anions from pairing. So fast a quench leaves more disorder than a real glass has, and the composition may really crystallise or unmix. VASP then calculated the cells in r²SCAN+rVV10 at one k-point, without spin. A cell counts as relaxed if no force is over 0.15 eV/Å. A learned potential proposes how the ions follow a strain or a field, and directions in which it slides are pinned. That can leave one cell's modulus a fifth too high. The moduli are Voigt's averages, an upper bound. Neighbours are counted within 1.32 times the cation's usual distance to its three nearest anions, and their means are over the cations. The mean bond length averages each kind of bond's median. The formation energy is from the elements' crystals and molecules, whose runs had their own cutoff and k-meshes, with no correction. The electrons' responses are plain r²SCAN's. The spectrum is of independent electrons on a finer mesh, with the empty bands raised by HSE06's shift. Tauc's line is fitted where α is 30,000 to 200,000 per cm, and no gap is given where it ends well below the cells' lowest transitions. The index is at 633 nm, from ε∞ in a finite field, with that spectrum's dispersion.", "check_against_measurements": {"summary": "Against measurements on dense films and bulk glasses of oxides and oxynitrides, this method's mean error, and its root-mean-square error in a change, were: density 1% low and 5% (45 cases); Young's modulus 18% low and 21% (29 cases); index 1% high and 3% (34 cases); dielectric constant κ 3% low and 37% (76 cases); Tauc gap 13% low and 23% (31 cases, and 1 with no value). Over amorphous materials of all sorts, they were 1% high and 2% for 50 bond lengths, and 1% high and 13% for 53 coordination numbers. No formation energy or thermal conductivity was compared.", "properties": {"density": {"bar": "met", "least_change_taken_as_resolved": "12%"}, "Young's modulus": {"bar": "missed, with an error in a change of 21% (23% among films), against a bar of 11% and 64% for predicting no change", "least_change_taken_as_resolved": "26%"}, "refractive index": {"bar": "missed, with an error in a change of 4.1% among films, against a bar of 3.5% and 19% for predicting no change", "least_change_taken_as_resolved": "7%"}, "dielectric constant κ": {"bar": "missed, with an error in a change of 37% (45% among films), against a bar of 15% and 90% for predicting no change", "least_change_taken_as_resolved": "45%"}, "Tauc gap": {"bar": "missed, with an error in a change of 23%, against a bar of 9% and 39% for predicting no change", "least_change_taken_as_resolved": "26%"}, "mean bond length": {"bar": "missed, with an error in a change of 2.7% among films, against a bar of 2% and 22% for predicting no change", "least_change_taken_as_resolved": "4%"}, "mean coordination number": {"bar": "missed, with an error in a change of 13% (15% among films), against a bar of 10% and 69% for predicting no change", "least_change_taken_as_resolved": "17%"}}}, "atoms_in_the_cell": {"B": 10, "O": 67, "Si": 26}, "density_g_per_cm3": 2.215, "youngs_modulus_gpa": 58.533, "mean_coordination": 3.694, "mean_bond_length_angstrom": 1.564, "formation_energy_ev_per_atom": -2.835, "static_dielectric_constant": 3.854, "refractive_index": 1.482, "tauc_gap_ev": 7.889, "bulk_modulus_gpa": 32.088, "shear_modulus_gpa": 24.471, "electronic_dielectric_constant": 2.172, "hse06_gap_between_levels_at_gamma_ev": 7.062, "failures": [], "structure_from_the_learned_potential": {"cubic_cell_side_angstrom": 11.282, "positions_angstrom": {"B": [[8.405, 2.803, 10.249], [0.224, 10.353, 8.991], [4.252, 8.952, 4.23], [10.406, 3.116, 7.019], [0.53, 10.99, 3.843], [4.26, 7.076, 8.821], [1.674, 4.538, 0.424], [1.411, 3.889, 7.898], [8.708, 3.743, 5.274], [4.151, 7.254, 2.394]], "O": [[0.767, 5.269, 1.137], [1.44, 3.187, 0.314], [1.094, 9.799, 3.486], [0.299, 10.038, 0.644], [10.248, 8.796, 4.692], [0.5, 0.043, 5.15], [1.107, 7.338, 3.928], [2.223, 4.136, 6.828], [0.061, 3.713, 7.822], [1.994, 4.978, 4.386], [11.118, 7.635, 10.899], [4.154, 1.039, 3.208], [9.445, 5.505, 1.045], [1.779, 0.746, 1.102], [3.966, 5.75, 8.792], [3.818, 9.219, 5.488], [7.857, 7.872, 5.023], [2.804, 5.074, 11.126], [8.398, 2.467, 4.764], [2.728, 2.95, 2.485], [8.332, 8.421, 9.17], [9.144, 9.236, 0.308], [0.237, 6.099, 6.042], [10.363, 7.879, 7.55], [8.35, 2.637, 0.266], [5.84, 11.175, 1.494], [6.768, 9.733, 10.788], [0.917, 0.237, 8.962], [1.019, 2.654, 4.979], [3.668, 3.019, 4.934], [5.694, 0.855, 10.297], [3.392, 1.178, 9.111], [6.143, 5.963, 4.02], [4.828, 7.625, 9.953], [8.578, 10.78, 4.509], [4.261, 8.075, 1.317], [2.995, 10.286, 7.694], [8.459, 2.994, 9.048], [1.076, 6.705, 8.67], [4.304, 5.901, 2.237], [8.626, 1.268, 2.496], [1.613, 8.264, 6.621], [3.946, 7.762, 3.642], [10.56, 1.773, 6.712], [2.022, 3.884, 9.098], [4.58, 3.415, 9.716], [5.296, 3.544, 2.975], [2.428, 7.917, 10.751], [4.207, 10.015, 10.949], [3.864, 1.953, 0.374], [6.786, 5.126, 1.562], [5.055, 9.853, 3.592], [10.664, 8.174, 2.182], [1.965, 1.293, 6.912], [7.577, 7.198, 0.144], [3.988, 7.847, 7.731], [10.293, 3.291, 1.998], [0.959, 9.225, 9.155], [8.62, 9.59, 6.766], [10.813, 5.341, 3.47], [10.409, 1.102, 0.55], [8.228, 6.89, 2.773], [9.466, 3.872, 6.4], [10.167, 10.277, 8.764], [6.512, 0.808, 3.932], [8.314, 4.968, 4.724], [11.225, 0.44, 2.865]], "Si": [[0.686, 5.898, 4.478], [3.388, 4.537, 9.677], [10.617, 8.744, 0.687], [2.247, 3.677, 5.297], [8.001, 6.183, 1.335], [1.085, 7.802, 9.886], [0.508, 7.22, 7.194], [5.63, 10.782, 11.221], [3.936, 8.412, 11.061], [7.921, 8.625, 10.724], [8.768, 9.272, 5.187], [10.664, 4.865, 1.914], [3.091, 8.891, 6.881], [9.424, 2.086, 1.379], [7.694, 6.423, 4.237], [9.361, 9.029, 8.08], [0.279, 0.236, 1.267], [5.409, 0.038, 3.043], [4.418, 1.855, 10.144], [8.102, 1.024, 4.011], [0.66, 1.416, 5.961], [5.629, 5.107, 2.719], [0.108, 8.523, 3.579], [2.354, 0.39, 8.199], [2.449, 2.195, 1.081], [4.029, 2.636, 3.409]]}}, "structure_relaxed_by_dft": {"cubic_cell_side_angstrom": 11.271, "positions_angstrom": {"B": [[8.578, 2.697, 10.137], [0.199, 10.352, 8.995], [4.255, 8.942, 4.247], [10.346, 3.108, 7.075], [0.525, 10.993, 3.844], [4.246, 7.091, 8.818], [1.688, 4.535, 0.426], [1.384, 3.907, 7.911], [8.714, 3.731, 5.261], [4.148, 7.24, 2.408]], "O": [[0.778, 5.265, 1.137], [1.453, 3.18, 0.311], [1.11, 9.806, 3.489], [0.293, 10.022, 0.626], [10.262, 8.783, 4.695], [0.476, 0.064, 5.148], [1.134, 7.337, 3.909], [2.184, 4.155, 6.826], [0.039, 3.713, 7.851], [2.001, 4.981, 4.377], [11.082, 7.618, 10.882], [4.142, 1.018, 3.249], [9.443, 5.511, 1.035], [1.794, 0.733, 1.107], [3.979, 5.758, 8.796], [3.795, 9.234, 5.491], [7.871, 7.856, 5.007], [2.824, 5.071, 11.125], [8.434, 2.452, 4.739], [2.718, 2.932, 2.5], [8.298, 8.436, 9.158], [9.118, 9.22, 0.319], [0.227, 6.107, 6.02], [10.323, 7.875, 7.539], [8.412, 2.647, 0.165], [5.816, 11.173, 1.506], [6.728, 9.705, 10.811], [0.9, 0.247, 8.994], [0.996, 2.663, 4.982], [3.65, 3.014, 4.95], [5.69, 0.848, 10.293], [3.371, 1.186, 9.134], [6.15, 5.933, 4.019], [4.807, 7.653, 9.95], [8.599, 10.764, 4.452], [4.221, 8.068, 1.33], [2.96, 10.296, 7.696], [8.725, 2.771, 8.929], [1.061, 6.702, 8.648], [4.316, 5.888, 2.235], [8.598, 1.284, 2.442], [1.577, 8.286, 6.61], [3.955, 7.746, 3.662], [10.527, 1.772, 6.735], [2.029, 3.9, 9.097], [4.59, 3.413, 9.706], [5.284, 3.519, 2.98], [2.402, 7.911, 10.741], [4.168, 10.022, 10.963], [3.878, 1.964, 0.393], [6.792, 5.093, 1.565], [5.085, 9.831, 3.617], [10.663, 8.174, 2.185], [1.934, 1.312, 6.931], [7.556, 7.176, 0.13], [3.943, 7.855, 7.732], [10.287, 3.292, 1.983], [0.927, 9.217, 9.15], [8.604, 9.599, 6.736], [10.805, 5.351, 3.46], [10.423, 1.103, 0.526], [8.205, 6.893, 2.754], [9.429, 3.875, 6.415], [10.134, 10.279, 8.748], [6.523, 0.808, 3.929], [8.334, 4.948, 4.678], [11.203, 0.436, 2.851]], "Si": [[0.694, 5.904, 4.463], [3.402, 4.542, 9.67], [10.598, 8.73, 0.686], [2.229, 3.683, 5.301], [7.99, 6.168, 1.322], [1.061, 7.793, 9.871], [0.483, 7.224, 7.178], [5.601, 10.771, 11.227], [3.902, 8.414, 11.066], [7.894, 8.614, 10.718], [8.772, 9.265, 5.16], [10.659, 4.87, 1.907], [3.06, 8.904, 6.878], [9.43, 2.091, 1.34], [7.701, 6.405, 4.224], [9.325, 9.035, 8.062], [0.29, 0.227, 1.256], [5.407, 0.03, 3.064], [4.419, 1.857, 10.146], [8.116, 1.026, 3.976], [0.631, 1.431, 5.973], [5.628, 5.08, 2.72], [0.131, 8.524, 3.576], [2.328, 0.409, 8.217], [2.452, 2.188, 1.088], [4.017, 2.618, 3.428]]}}, "run_times": ["melt and quench on the learned potential PET-MAD-S 1.6 (with VASP's single points, to correct its pressure) (103 atoms): 7,369 s on 4 vCPUs (AMD EPYC).", "r²SCAN+rVV10 relaxation in VASP, 6 runs (98 to 103 atoms): 194 to 592 s each on 16 vCPUs (AMD EPYC, Intel Xeon).", "r²SCAN response to a field in VASP, 4 runs (98 to 103 atoms): 655 to 1,531 s each on 16 vCPUs (AMD EPYC, Intel Xeon).", "r²SCAN response to a field in VASP (again, by damped steps, as the Born charges had missed their sum rule), 2 runs (98 to 103 atoms): 1,503 to 2,003 s each on 16 vCPUs (AMD EPYC, Intel Xeon).", "r²SCAN+rVV10 force constants in VASP, 4 runs (98 to 103 atoms): 421 to 739 s each on 16 vCPUs (AMD EPYC, Intel Xeon).", "r²SCAN+rVV10 elastic constants in VASP, 6 runs (98 to 103 atoms): 562 to 1,104 s each on 16 vCPUs (AMD EPYC, Intel Xeon).", "HSE06 levels in VASP, 4 runs (98 to 103 atoms): 85 to 225 s each on 16 vCPUs (AMD EPYC).", "r²SCAN optical spectrum in VASP, 4 runs (98 to 103 atoms): 430 to 717 s each on 16 vCPUs (AMD EPYC, Intel Xeon).", "melt and quench on the learned potential PET-MAD-S 1.6, 5 runs (98 to 103 atoms): 2,999 to 7,199 s each on 4 vCPUs (AMD EPYC, Intel Xeon)."]}